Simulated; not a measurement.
{"formula": "Nb2O5", "space_group": "I4/mmm", "property": "electronic permittivity and Born charges", "method": {"name": "HSE06 perturbation theory, with the ions held, on the structure from r²SCAN", "program": "dft", "known_error": "In our tests of HSE06 on 19 crystals without moments, the electronic permittivity was typically 2% from the measured one, and at worst 35% too low."}, "notes": ["Those differ slightly, which adds to the error of any difference between the runs, and can by itself fail a check.", "The indices and the reflectance, at normal incidence, hold well below the gap and above the vibrations, and the polarisability is by Clausius and Mossotti's relation. A single permittivity is a mean over directions, and the single index and the reflectance follow from the mean electronic permittivity. The principal indices are listed lowest first, and the birefringence is their spread.", "Tensors have x along a and y in the plane of a and b, and a Born tensor is that of the atom at its site's listed position, with a row for each direction of the field. An element's sites are numbered in the structure's order.", "The remaining notes are on the crystal's structure and ground state.", "A real form can lie above another if it is made at high pressure or temperature. DFT can also misrank two forms, as r²SCAN puts rutile above anatase, and hcp Co above bcc.", "The gap in r²SCAN is typically 20 to 30% too narrow, by our tests."], "caution": "Some of these results are doubtful; see the notes after them.", "values": {"electronic_permittivity": 4.45, "refractive_index": 2.11, "principal_refractive_indices": [2.08, 2.08, 2.168], "birefringence": 0.088, "reflectance_below_the_gap": 0.127, "electronic_polarisability_Å3_per_formula_unit": 12.7, "electronic_permittivity_tensor": [[4.33, 0, 0], [0, 4.33, 0], [0, 0, 4.7]], "born_charges_e": [{"site": "Nb1", "mean": 8.49, "tensor": [[7.45, 0, 0], [0, 7.9, 0], [0, 0, 10.12]]}, {"site": "Nb2", "mean": 5.37, "tensor": [[4.77, 0, 0], [0, 5.88, 0], [0, 0, 5.46]]}, {"site": "Nb3", "mean": 6.91, "tensor": [[7.26, -0.67, 0], [-0.64, 6.49, 0], [0, 0, 6.99]]}, {"site": "O1", "mean": -2.89, "tensor": [[-3.74, 2.61, 0], [2.61, -3.74, 0], [0, 0, -1.19]]}, {"site": "O2", "mean": -2.81, "tensor": [[-3.62, 2.7, 0], [2.7, -3.62, 0], [0, 0, -1.18]]}, {"site": "O3", "mean": -2.69, "tensor": [[-1.93, 0, 0], [0, -1.88, 0], [0, 0, -4.26]]}, {"site": "O4", "mean": -3.54, "tensor": [[-1.32, 0, 0], [0, -1.25, 0], [0, 0, -8.06]]}, {"site": "O5", "mean": -2.51, "tensor": [[-3.52, -2.22, 0], [-2.07, -3.05, 0], [0, 0, -0.95]]}, {"site": "O6", "mean": -2.31, "tensor": [[-3.32, 2.26, 0], [1.88, -2.6, 0], [0, 0, -1.0]]}, {"site": "O7", "mean": -3.06, "tensor": [[-1.93, -0.48, 0], [-0.42, -1.76, 0], [0, 0, -5.49]]}]}, "measured": ["Measured on Nb2O5 (B, C2/c): refractive index 2.64 (at 632.8 nm)."], "structure": {"cell": {"a": 20.457, "c": 3.802}, "sites": [["Nb", "8i", 0.1313, 0, 0], ["Nb", "8i", 0.4003, 0, 0], ["Nb", "16l", 0.1351, 0.2662, 0], ["O", "8h", 0.0698, 0.0698, 0], ["O", "8h", 0.2061, 0.2061, 0], ["O", "8j", 0.0665, 0.5, 0], ["O", "8j", 0.3554, 0.5, 0], ["O", "16l", 0.0693, 0.2099, 0], ["O", "16l", 0.0687, 0.3475, 0], ["O", "16l", 0.2104, 0.3513, 0]], "relaxed_in": "r²SCAN", "starting_structure": "a calculated one from the Materials Project"}, "ground_state": {"method": "r²SCAN", "program": "dft", "energy_above_hull_meV_per_atom": 16, "magnetic_order": "none"}, "notes_on_the_results": {"notes": ["The field's k-mesh was a little too coarse. So HSE06's response is corrected by two thirds of the change that r²SCAN shows from that mesh to a converged one, since HSE06's electronic permittivity changed by about that share in our tests. Uncorrected, the mean electronic permittivity is 4.40.", "The structure's stability wasn't tested in HSE06. In r²SCAN a vibration at Γ is imaginary, at 86i cm⁻¹.", "The remaining notes are on the crystal's structure and ground state.", "The crystal lies 16 meV per atom above another structure of this formula, a measured one (COD 1528678) in space group C2/c."]}, "run_times": {"this_property": ["HSE06 single point (56 atoms, 5 k-points): 32 s on 16 vCPUs (AMD EPYC).", "HSE06 DFPT permittivity and Born charges with their ground state (56 atoms, 5 k-points): 19 min on 32 vCPUs (Intel Xeon).", "r²SCAN DFPT permittivity and Born charges with their ground state (56 atoms, 5 k-points): 3.0 min on 16 vCPUs (AMD EPYC).", "r²SCAN DFPT permittivity and Born charges with their ground state (56 atoms, 20 k-points, further k-points of its own for the field's response): 78 s on 16 vCPUs (AMD EPYC).", "Together these used 12 vCPU-hours."]}}